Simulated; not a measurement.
{"step": "cyclo[CH(SiH2)CHCHCHCH]* → cyclo[CH(SiH)CHCHCHCH]* + H*", "face": "NiSi(010)", "about": "Part of a network of reactions for the thermal atomic layer deposition of NiSi on itself. The slab was cut from the crystal at rev-vdW-DF2's lattice (a = 5.156, b = 3.364, c = 5.600 Å), and is 6.7 Å thick, with its lowest 40% of atoms held and Ni and Si outermost. In rev-vdW-DF2 its surface energy is 16% above that of the lowest face that was tried, (111), at chemical potentials midway between those of the film's equilibria with its two neighbouring solids. In rev-vdW-DF2's tests of this slab with Cl, CO and an adatom, a finer k-mesh than the energies' moved an energy of adsorption by up to 0.01 eV (0.9%), a wider cell (where the site was the same) by 0.05 eV (3.9%), and more held layers by 0.03 eV (2.3%), where the percentages are of those energies' mean size. Large adsorbates in the wide cell also shift the top atoms sideways, by up to 0.5 Å, which those tests don't cover. ", "method": "Plane-wave PAW DFT in our DFT code. rev-vdW-DF2 made the structures and vibrations, from starts that learned potentials proposed, and r²SCAN+rVV10, optB88-vdW and RPBE are single points on those structures. optB88-vdW is close kin to rev-vdW-DF2, so their agreement shows little, and RPBE has no dispersion, so it binds large fragments too weakly. A star marks what is adsorbed. Each fragment is alone in its cell on a clean face, where a film that grows is crowded and rough. Energies are electronic, with no zero-point energy unless they say so. The slab is Ni40Si40, with its lowest 32 atoms held, in a cell of 1.16 nm² by 22.5 Å, with a dipole correction. Its k-mesh is 2×2 shifted for structures and 3×3 shifted for energies, which are extrapolated from a Gaussian smearing of 0.2 eV. Each energy had a search for lower electronic states. rev-vdW-DF2's also tested for a magnet, and the other methods have spin only where it found one. Wavenumbers are with the slab held still, so by the reduced mass the stretch of a bond to one of its atoms is too low, by up to about half where that atom is much the lighter. Reactants and products are each at their lowest found, and apart, from runs that aren't among those timed here. Atoms count as bonded within 1.22 times the sum of their covalent radii plus 0.1 Å, and hollows of different stacking aren't told apart.", "search": "The learned potential PET-MAD began 18 scans and 40 guesses with the bonds half made, and refined the lowest, which it also tried at 24 other places. Another learned potential climbed from 32 copies of the lowest tops. DFT tried 2 of the lowest paths, and a lower one may exist. Moves between sites and conformers are taken to be faster than the step. One calculator jumped between all these structures, which is the likely cause of any warning on its trajectory's energy.", "known_errors": ["Against 15 barriers of small molecules on Ru, Rh, Ir and NiAl, derived from measurements (three are those of functionals that match molecular beams, one of them RPBE), the mean absolute error was 0.41 eV (46% of the mean size) in rev-vdW-DF2, 0.50 (55%) in r²SCAN+rVV10, 0.35 (39%) in optB88-vdW and 0.16 (18%) in RPBE. On average rev-vdW-DF2 put the 7 from the gas 0.56 eV (77%) too low, the 5 splittings on the surface 0.29 eV (31%) too low and the 3 recombinations 0.28 eV (22%) too high. In rev-vdW-DF2, 29 differences between them of over 0.2 eV (0.87 on average) were 58% off, and 86% had the right sign. So rev-vdW-DF2 missed our pass mark (0.2 eV and 25%, with differences under 50% off and 85% right in sign). RPBE met it. Trends between faces are barely tested. No measured case had a halogen, a precursor or a large ligand, or was on Mo or a silicide.", "A random 162 steps were searched again on PET-MAD alone, about three times as hard and from another seed. In rev-vdW-DF2 its top was over 0.1 eV lower (about 14% of a typical barrier) in 24, and that much higher in 11. Only 10 of the lower ones were converged saddles that lead to the products, and those were at most 0.5 eV lower.", "As a test of the program alone, VASP made r²SCAN+rVV10 single points on the same structures for 1099 steps of smaller fragments without spin. Its barriers differed from our DFT code's by a mean 0.004 eV (0.6% of their mean size), and by at most 0.03."], "outcome": "The top is a saddle that was converged on DFT's forces, with a negative curvature along its mode. DFT relaxations from its two sides gave the structures before and after it. Those could stop at 0.05 eV/Å, so either may be a shelf and no true minimum.", "top_above_the_reactants_eV": {"rev-vdW-DF2": 0.29, "r²SCAN+rVV10": 0.25, "optB88-vdW": 0.28, "RPBE": 0.18, "range": "0.11 eV, 44% of their mean size (0.04 eV without RPBE)"}, "reaction_energy_eV": {"rev-vdW-DF2": -0.19, "r²SCAN+rVV10": -0.34, "optB88-vdW": -0.22, "RPBE": -0.28, "range": "0.15 eV, 58% of their mean size (0.15 eV without RPBE)", "signs": "agree"}, "rates": {"about": "By transition-state theory, at kT/h over the highest in free energy of the top and the two sides, with no tunnelling, diffusion or count of equivalent paths. Where two fragments meet, a constant is per site, and is to be multiplied by both coverages. The adsorbate's atoms vibrate harmonically on a rigid slab, with imaginary modes and those under 50 cm⁻¹ raised to that, which understates the entropy of what is loosely bound.", "°C": [200, 300, 400], "forward": {"rev-vdW-DF2_zero_point_change_to_the_top_eV": -0.06, "rev-vdW-DF2_prefactor_over_the_top_at_300_°C_per_s": "1.2e+13", "log10_rate_constant_per_s": {"rev-vdW-DF2": [10.5, 11.0, 11.4], "r²SCAN+rVV10": [11.0, 11.4, 11.7], "optB88-vdW": [10.6, 11.1, 11.4], "RPBE": [11.8, 12.1, 12.2], "range": [1.3, 1.1, 0.8], "range_without_RPBE": [0.5, 0.4, 0.3]}}, "backward": {"rev-vdW-DF2_zero_point_change_to_the_top_eV": -0.03, "rev-vdW-DF2_prefactor_over_the_top_at_300_°C_per_s": "7.8e+12", "log10_rate_constant_per_s": {"rev-vdW-DF2": [8.0, 8.9, 9.5], "r²SCAN+rVV10": [6.9, 8.0, 8.7], "optB88-vdW": [7.8, 8.7, 9.3], "RPBE": [8.3, 9.1, 9.7], "range": [1.4, 1.1, 1.0], "range_without_RPBE": [1.1, 0.9, 0.8]}}}, "in_rev-vdW-DF2": {"apart": {"cyclo[CH(SiH2)CHCHCHCH]*": "Si to 2 Ni; H to 1 Ni; C to 1 Si (×2); C to 1 Ni (×2)", "H*": "H to 1 Si", "cyclo[CH(SiH)CHCHCHCH]*": "Si to 1 Ni and 2 Si; C to 1 Si (×2); C to 1 Ni (×2)"}, "along_the_path": {"before": {"eV_against_the_top_on_the_structures_mesh": -0.16, "parting_Si1–H3_Å": 1.62, "bonded": "Si to 1 Ni and 1 Si; H to 1 Ni; C to 1 Ni (×2); C to 1 Si (×2)"}, "top": {"eV_against_the_top_on_the_structures_mesh": 0.0, "parting_Si1–H3_Å": 1.78, "bonded": "Si to 1 Ni and 2 Si; H to 1 Ni; C to 1 Ni; C to 1 Si (×2)"}, "after": {"eV_against_the_top_on_the_structures_mesh": -0.12, "parting_Si1–H3_Å": 2.2, "bonded": "Si to 1 Ni and 2 Si; H to 2 Ni; C to 1 Ni (×2); C to 1 Si (×2)"}}, "at_the_top": {"bonds_to_the_slab_Å": {"Si1–Si(s)": [2.33, 2.85], "Si1–Ni(s)": [2.46], "H3–Ni(s)": [1.56], "C8–Ni(s)": [2.17], "C10–Si(s)": [1.93], "C12–Si(s)": [1.93]}, "own_bonds_Å": {"Si1–H2": 1.5, "Si1–H3": 1.78, "Si1–C4": 1.95, "C4–C6": 1.51, "C6–C8": 1.39, "C8–C10": 1.52, "C4–C12": 1.55, "C10–C12": 1.55}, "bader_charge_e": -1.22, "bader_charges_e": {"Si1": 1.58, "C4": -0.58, "C6": -0.09, "C8": -0.13, "C10": -0.58, "C12": -0.59}, "work_function_eV": {"clean": 5.01, "with_it": 4.32}, "d_band_centre_of_the_bonded_atoms_when_clean_eV": -1.77, "largest_move_of_a_slab_atom_Å": 0.32, "wavenumbers_cm-1": "343i 132 149 203 232 279 311 363 401 459 568 615 636 711 726 743 763 846 858 882 912 960 982 997 1020 1080 1096 1136 1198 1208 1289 1432 1647 2066 2854 2961 2974 3070 3095", "structure_Å": "Si1 0.00 0.00 1.65; H2 -0.05 0.92 2.85; H3 -1.60 0.67 1.27; C4 0.68 -1.68 2.37; H5 0.49 -1.60 3.46; C6 2.15 -2.02 2.24; H7 2.93 -1.34 2.59; C8 2.33 -3.39 2.11; H9 3.22 -3.93 2.43; C10 1.02 -4.08 1.80; H11 0.77 -4.92 2.47; C12 -0.02 -2.93 1.79; H13 -0.92 -3.20 2.35; Si(s) 1.52 0.63 0.00; Si(s) -0.67 -2.29 0.09; Ni(s) -1.91 -0.35 0.14; Ni(s) 3.06 -2.75 0.18; Si(s) 1.55 -4.56 0.01"}}, "run_times": ["a search for a fragment's poses with the learned potential PET-MAD (93 atoms): 643 s on 16 vCPUs (Intel Xeon).", "a search for a step's saddles with the learned potential PET-MAD (93 atoms): 509 s on 16 vCPUs (Intel Xeon).", "rev-vdW-DF2 search for a saddle and its ends in our DFT code, with the learned potential PET-MAD choosing the steps (93 atoms): 476 s on 16 vCPUs (Intel Xeon).", "rev-vdW-DF2 relaxation of a slab in our DFT code (80 atoms): 40 s on 16 vCPUs (Intel Xeon).", "rev-vdW-DF2 single point on a slab in our DFT code, with a search for lower electronic states, 3 runs (80 to 93 atoms): 25 to 574 s each on 16 vCPUs (AMD EPYC, Intel Xeon).", "r²SCAN+rVV10 single point on a slab in our DFT code, with a search for lower electronic states, 2 runs (80 to 93 atoms): 243 to 254 s each on 16 vCPUs (Intel Xeon).", "optB88-vdW single point on a slab in our DFT code, with a search for lower electronic states, 2 runs (80 to 93 atoms): 48 to 146 s each on 16 vCPUs (Intel Xeon).", "RPBE single point on a slab in our DFT code, with a search for lower electronic states, 2 runs (80 to 93 atoms): 28 to 31 s each on 16 vCPUs (AMD EPYC).", "searches for saddles and their ends with a learned potential, and not DFT (93 atoms): 25 s on one shared H100.", "rev-vdW-DF2 force constants of an adsorbate by finite differences in our DFT code, 3 runs (93 atoms): 340 to 667 s each on 16 vCPUs (AMD EPYC, Intel Xeon)."]}